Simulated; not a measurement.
{"material": "amorphous Zr₀.₈Ge₀.₂O₂ on 4H-SiC", "family": "amorphous insulators on GaN and silicon carbide", "design": {"channel": "4H-SiC", "host": "Zr", "guest": "Ge", "share": 0.2, "nitrogen": 0}, "what": "one periodic stack of amorphous Zr₀.₈Ge₀.₂O₂ and 4H-SiC(0001), with two interfaces", "formula": "Zr24C120Ge6H24O72Si120", "method": "Quenched from the melt with the learned potential PET-MAD, and partly relaxed in r²SCAN with the channel's inner planes held. The barriers use this stack's line-up, HSE06 edges for the channel, and dielectric-dependent PBE0 edges for the vibrating glass. The channel is two mirrored halves, whose backs are capped with hydrogen and face each other across a gap.", "check_against_measurements": {"summary": "Barriers for holes were compared with 18 photoemission values from three groups, mostly of simple oxides on GaN. A change of insulator within one group's values was 0.63 eV off, against 1.03 eV for predicting no change, but among the metal oxides alone it was hardly better than predicting no change. Barriers for electrons failed the same check (1.6 eV off, no better than no change), and oxynitrides, the interface's own dipole and the other properties are unchecked.", "properties": {"barrier for holes": {"bar": "missed, with an error in a change of 0.63 eV, where 0.5 was allowed and predicting no change gives 1.03", "least_change_taken_as_resolved": "0.65 eV"}}, "failed": {"barrier for electrons": "an error in a change of 1.63 eV, against a bar of 0.50 and 1.60 for predicting no change"}}, "known_limit": "Against 12 measured cases on GaN and SiC, ten of this method's conduction edges were within about 0.8 eV, as often high as low. MgO's was about 3 eV too low, and that of an oxide of Al and Ti 1.5 eV too high. So a change in the barrier for electrons between insulators was no better than predicting none.", "caveats": ["By our own rule, a cell is partly crystallised if its cations' strongest Bragg peak is over half a perfect crystal's. Glassy ones have 0.15 to 0.4 of it, and some lie between.", "The hybrid's gaps of these glasses can miss those of real films by about 2 eV either way. Silica's is 9.9 eV against a measured 8.9 (Afanas'ev and Stesmans, 2000), and MgO's barriers on GaN are 2.3 eV for holes and 0.1 for electrons, against a measured 1.2 and 2.8 (Supardan and colleagues, 2019)."], "quench_ps": 13.8, "partly_crystallised": false, "strongest_bragg_peak_of_the_cations": 0.219, "barriers_ev": {"electrons": 0.436, "holes": 2.273}, "r2scan_gap_at_one_k_point_ev": 2.243, "largest_force_left_ev_angstrom": 0.726, "structure_from_learned_potential": {"lattice_angstrom": [[9.228, 5.328, 0.0], [-9.228, 5.328, 0.0], [0.0, 0.0, 43.516]], "sites_fractional": [["Si", 0.9981, 0.5028, 0.6294], ["Si", 0.1667, 0.8331, 0.6289], ["Si", 0.996, 0.9977, 0.6314], ["Si", 0.166, 0.3384, 0.6315], ["Si", 0.3365, 0.6676, 0.6319], ["Si", 0.3276, 0.162, 0.6309], ["Si", 0.4959, 0.4978, 0.63], ["Si", 0.6712, 0.8356, 0.6319], ["Si", 0.5012, 0.0037, 0.6302], ["Si", 0.6653, 0.3352, 0.6279], ["Si", 0.8316, 0.6678, 0.6269], ["Si", 0.8327, 0.1717, 0.6316], ["C", 0.1679, 0.6667, 0.616], ["C", 0.3327, 0.0002, 0.6149], ["C", 0.1637, 0.1675, 0.6171], ["C", 0.332, 0.5006, 0.6152], ["C", 0.5024, 0.8355, 0.617], ["C", 0.4953, 0.3299, 0.6158], ["C", 0.6636, 0.6664, 0.6151], ["C", 0.8336, 0.0037, 0.6163], ["C", 0.6671, 0.1692, 0.6149], ["C", 0.8324, 0.5012, 0.6139], ["C", 0.9998, 0.8345, 0.6145], ["C", 0.9996, 0.3364, 0.6158], ["Si", 0.1672, 0.6663, 0.5723], ["Si", 0.3334, 0.0003, 0.572], ["Si", 0.1659, 0.1669, 0.5729], ["Si", 0.3328, 0.5, 0.5723], ["Si", 0.5006, 0.8336, 0.573], ["Si", 0.4984, 0.3322, 0.5722], ["Si", 0.6656, 0.6669, 0.572], ["Si", 0.8334, 0.0008, 0.5728], ["Si", 0.667, 0.1668, 0.572], ["Si", 0.8334, 0.5, 0.5712], ["Si", 0.0001, 0.8341, 0.5717], ["Si", 1.0, 0.3337, 0.5724], ["C", 0.1667, 0.5, 0.5576], ["C", 0.3333, 0.8333, 0.5576], ["C", 0.1667, 1.0, 0.5576], ["C", 0.3333, 0.3333, 0.5576], ["C", 0.5, 0.6667, 0.5576], ["C", 0.5, 0.1667, 0.5576], ["C", 0.6667, 0.5, 0.5576], ["C", 0.8333, 0.8333, 0.5576], ["C", 0.6667, 1.0, 0.5576], ["C", 0.8333, 0.3333, 0.5576], ["C", 0.0, 0.6667, 0.5576], ["C", 0.0, 0.1667, 0.5576], ["Si", 0.1667, 0.5, 0.514], ["Si", 0.3333, 0.8333, 0.514], ["Si", 0.1667, 1.0, 0.514], ["Si", 0.3333, 0.3333, 0.514], ["Si", 0.5, 0.6667, 0.514], ["Si", 0.5, 0.1667, 0.514], ["Si", 0.6667, 0.5, 0.514], ["Si", 0.8333, 0.8333, 0.514], ["Si", 0.6667, 1.0, 0.514], ["Si", 0.8333, 0.3333, 0.514], ["Si", 0.0, 0.6667, 0.514], ["Si", 0.0, 0.1667, 0.514], ["C", 0.1667, 0.6667, 0.4995], ["C", 0.3333, 0.0, 0.4995], ["C", 0.1667, 0.1667, 0.4995], ["C", 0.3333, 0.5, 0.4995], ["C", 0.5, 0.8333, 0.4995], ["C", 0.5, 0.3333, 0.4995], ["C", 0.6667, 0.6667, 0.4995], ["C", 0.8333, 0.0, 0.4995], ["C", 0.6667, 0.1667, 0.4995], ["C", 0.8333, 0.5, 0.4995], ["C", 0.0, 0.8333, 0.4995], ["C", 0.0, 0.3333, 0.4995], ["Si", 0.1667, 0.6667, 0.4562], ["Si", 0.3333, 0.0, 0.4562], ["Si", 0.1667, 0.1667, 0.4562], ["Si", 0.3333, 0.5, 0.4562], ["Si", 0.5, 0.8333, 0.4562], ["Si", 0.5, 0.3333, 0.4562], ["Si", 0.6667, 0.6667, 0.4562], ["Si", 0.8333, 0.0, 0.4562], ["Si", 0.6667, 0.1667, 0.4562], ["Si", 0.8333, 0.5, 0.4562], ["Si", 0.0, 0.8333, 0.4562], ["Si", 0.0, 0.3333, 0.4562], ["C", 1.0, 0.5, 0.4418], ["C", 0.1667, 0.8333, 0.4418], ["C", 0.0, 0.0, 0.4418], ["C", 0.1667, 0.3333, 0.4418], ["C", 0.3333, 0.6667, 0.4418], ["C", 0.3333, 0.1667, 0.4418], ["C", 0.5, 0.5, 0.4418], ["C", 0.6667, 0.8333, 0.4418], ["C", 0.5, 1.0, 0.4418], ["C", 0.6667, 0.3333, 0.4418], ["C", 0.8333, 0.6667, 0.4418], ["C", 0.8333, 0.1667, 0.4418], ["Si", 1.0, 0.5, 0.3983], ["Si", 0.1667, 0.8333, 0.3983], ["Si", 0.0, 0.0, 0.3983], ["Si", 0.1667, 0.3333, 0.3983], ["Si", 0.3333, 0.6667, 0.3983], ["Si", 0.3333, 0.1667, 0.3983], ["Si", 0.5, 0.5, 0.3983], ["Si", 0.6667, 0.8333, 0.3983], ["Si", 0.5, 1.0, 0.3983], ["Si", 0.6667, 0.3333, 0.3983], ["Si", 0.8333, 0.6667, 0.3983], ["Si", 0.8333, 0.1667, 0.3983], ["C", 0.1667, 0.6667, 0.3838], ["C", 0.3333, 0.0, 0.3838], ["C", 0.1667, 0.1667, 0.3838], ["C", 0.3333, 0.5, 0.3838], ["C", 0.5, 0.8333, 0.3838], ["C", 0.5, 0.3333, 0.3838], ["C", 0.6667, 0.6667, 0.3838], ["C", 0.8333, 0.0, 0.3838], ["C", 0.6667, 0.1667, 0.3838], ["C", 0.8333, 0.5, 0.3838], ["C", 0.0, 0.8333, 0.3838], ["C", 0.0, 0.3333, 0.3838], ["H", 0.1667, 0.6667, 0.3592], ["H", 0.3333, 0.0, 0.3592], ["H", 0.1667, 0.1667, 0.3592], ["H", 0.3333, 0.5, 0.3592], ["H", 0.5, 0.8333, 0.3592], ["H", 0.5, 0.3333, 0.3592], ["H", 0.6667, 0.6667, 0.3592], ["H", 0.8333, 0.0, 0.3592], ["H", 0.6667, 0.1667, 0.3592], ["H", 0.8333, 0.5, 0.3592], ["H", 0.0, 0.8333, 0.3592], ["H", 0.0, 0.3333, 0.3592], ["Si", 0.0036, 0.5055, 1.0], ["Si", 0.1676, 0.8339, 0.0012], ["Si", 0.0011, 0.003, 0.0017], ["Si", 0.1693, 0.3343, 0.9988], ["Si", 0.3304, 0.6685, 0.9996], ["Si", 0.332, 0.1671, 0.9983], ["Si", 0.4995, 0.5031, 0.9986], ["Si", 0.6678, 0.8358, 0.9998], ["Si", 0.4999, 0.0023, 0.9989], ["Si", 0.6676, 0.3366, 0.0001], ["Si", 0.8335, 0.6652, 0.0016], ["Si", 0.8322, 0.1677, 0.0003], ["C", 0.1671, 0.6687, 0.0158], ["C", 0.3336, 0.0019, 0.0142], ["C", 0.1684, 0.1689, 0.0149], ["C", 0.3342, 0.503, 0.0141], ["C", 0.5, 0.8349, 0.0139], ["C", 0.4991, 0.3355, 0.0136], ["C", 0.667, 0.6678, 0.0141], ["C", 0.8328, 0.0011, 0.0152], ["C", 0.6652, 0.1689, 0.0146], ["C", 0.8348, 0.5005, 0.0152], ["C", 0.9997, 0.8331, 0.0153], ["C", 0.0018, 0.3361, 0.0135], ["Si", 0.1669, 0.6668, 0.0582], ["Si", 0.3337, 0.0007, 0.0575], ["Si", 0.1675, 0.1675, 0.0577], ["Si", 0.3335, 0.5004, 0.0573], ["Si", 0.4999, 0.8336, 0.0573], ["Si", 0.4994, 0.3335, 0.0571], ["Si", 0.6662, 0.6667, 0.0576], ["Si", 0.8329, 0.0002, 0.058], ["Si", 0.666, 0.1669, 0.0576], ["Si", 0.8337, 0.4998, 0.0581], ["Si", 0.0, 0.8332, 0.0582], ["Si", 0.0006, 0.3339, 0.0572], ["C", 0.1667, 0.5, 0.0722], ["C", 0.3333, 0.8333, 0.0722], ["C", 0.1667, 1.0, 0.0722], ["C", 0.3333, 0.3333, 0.0722], ["C", 0.5, 0.6667, 0.0722], ["C", 0.5, 0.1667, 0.0722], ["C", 0.6667, 0.5, 0.0722], ["C", 0.8333, 0.8333, 0.0722], ["C", 0.6667, 1.0, 0.0722], ["C", 0.8333, 0.3333, 0.0722], ["C", 0.0, 0.6667, 0.0722], ["C", 0.0, 0.1667, 0.0722], ["Si", 0.1667, 0.5, 0.1157], ["Si", 0.3333, 0.8333, 0.1157], ["Si", 0.1667, 1.0, 0.1157], ["Si", 0.3333, 0.3333, 0.1157], ["Si", 0.5, 0.6667, 0.1157], ["Si", 0.5, 0.1667, 0.1157], ["Si", 0.6667, 0.5, 0.1157], ["Si", 0.8333, 0.8333, 0.1157], ["Si", 0.6667, 1.0, 0.1157], ["Si", 0.8333, 0.3333, 0.1157], ["Si", 0.0, 0.6667, 0.1157], ["Si", 0.0, 0.1667, 0.1157], ["C", 0.1667, 0.6667, 0.1302], ["C", 0.3333, 0.0, 0.1302], ["C", 0.1667, 0.1667, 0.1302], ["C", 0.3333, 0.5, 0.1302], ["C", 0.5, 0.8333, 0.1302], ["C", 0.5, 0.3333, 0.1302], ["C", 0.6667, 0.6667, 0.1302], ["C", 0.8333, 0.0, 0.1302], ["C", 0.6667, 0.1667, 0.1302], ["C", 0.8333, 0.5, 0.1302], ["C", 0.0, 0.8333, 0.1302], ["C", 0.0, 0.3333, 0.1302], ["Si", 0.1667, 0.6667, 0.1736], ["Si", 0.3333, 0.0, 0.1736], ["Si", 0.1667, 0.1667, 0.1736], ["Si", 0.3333, 0.5, 0.1736], ["Si", 0.5, 0.8333, 0.1736], ["Si", 0.5, 0.3333, 0.1736], ["Si", 0.6667, 0.6667, 0.1736], ["Si", 0.8333, 0.0, 0.1736], ["Si", 0.6667, 0.1667, 0.1736], ["Si", 0.8333, 0.5, 0.1736], ["Si", 0.0, 0.8333, 0.1736], ["Si", 0.0, 0.3333, 0.1736], ["C", 1.0, 0.5, 0.1879], ["C", 0.1667, 0.8333, 0.1879], ["C", 0.0, 0.0, 0.1879], ["C", 0.1667, 0.3333, 0.1879], ["C", 0.3333, 0.6667, 0.1879], ["C", 0.3333, 0.1667, 0.1879], ["C", 0.5, 0.5, 0.1879], ["C", 0.6667, 0.8333, 0.1879], ["C", 0.5, 1.0, 0.1879], ["C", 0.6667, 0.3333, 0.1879], ["C", 0.8333, 0.6667, 0.1879], ["C", 0.8333, 0.1667, 0.1879], ["Si", 1.0, 0.5, 0.2314], ["Si", 0.1667, 0.8333, 0.2314], ["Si", 0.0, 0.0, 0.2314], ["Si", 0.1667, 0.3333, 0.2314], ["Si", 0.3333, 0.6667, 0.2314], ["Si", 0.3333, 0.1667, 0.2314], ["Si", 0.5, 0.5, 0.2314], ["Si", 0.6667, 0.8333, 0.2314], ["Si", 0.5, 1.0, 0.2314], ["Si", 0.6667, 0.3333, 0.2314], ["Si", 0.8333, 0.6667, 0.2314], ["Si", 0.8333, 0.1667, 0.2314], ["C", 0.1667, 0.6667, 0.2459], ["C", 0.3333, 0.0, 0.2459], ["C", 0.1667, 0.1667, 0.2459], ["C", 0.3333, 0.5, 0.2459], ["C", 0.5, 0.8333, 0.2459], ["C", 0.5, 0.3333, 0.2459], ["C", 0.6667, 0.6667, 0.2459], ["C", 0.8333, 0.0, 0.2459], ["C", 0.6667, 0.1667, 0.2459], ["C", 0.8333, 0.5, 0.2459], ["C", 0.0, 0.8333, 0.2459], ["C", 0.0, 0.3333, 0.2459], ["H", 0.1667, 0.6667, 0.2705], ["H", 0.3333, 0.0, 0.2705], ["H", 0.1667, 0.1667, 0.2705], ["H", 0.3333, 0.5, 0.2705], ["H", 0.5, 0.8333, 0.2705], ["H", 0.5, 0.3333, 0.2705], ["H", 0.6667, 0.6667, 0.2705], ["H", 0.8333, 0.0, 0.2705], ["H", 0.6667, 0.1667, 0.2705], ["H", 0.8333, 0.5, 0.2705], ["H", 0.0, 0.8333, 0.2705], ["H", 0.0, 0.3333, 0.2705], ["O", 0.9513, 0.3553, 0.8516], ["O", 0.8541, 0.3975, 0.9134], ["Zr", 0.1602, 0.8243, 0.8753], ["Zr", 0.6769, 0.9238, 0.8267], ["O", 0.3518, 0.3983, 0.7366], ["Zr", 0.1774, 0.889, 0.7567], ["O", 0.1849, 0.3335, 0.9622], ["O", 0.1422, 0.2695, 0.8981], ["O", 0.9991, 0.6775, 0.7685], ["O", 0.067, 0.92, 0.7915], ["O", 0.3373, 0.105, 0.7747], ["O", 0.8476, 0.4825, 0.8089], ["O", 0.1368, 0.0984, 0.8484], ["O", 0.6743, 0.3523, 0.666], ["Zr", 0.6291, 0.719, 0.7635], ["O", 0.8197, 0.1561, 0.9639], ["O", 0.6987, 0.8347, 0.6685], ["O", 0.3142, 0.143, 0.6689], ["O", 0.186, 0.4934, 0.7236], ["O", 0.1672, 0.5272, 0.8004], ["Zr", 0.9005, 0.7151, 0.807], ["Ge", 0.7871, 0.4826, 0.9354], ["O", 0.4341, 0.551, 0.9041], ["Zr", 0.8349, 0.4628, 0.7584], ["Zr", 0.6289, 0.6818, 0.9264], ["O", 0.7062, 0.5539, 0.9127], ["O", 0.5936, 0.1196, 0.9098], ["O", 0.2422, 0.7139, 0.8528], ["Zr", 0.855, 0.1076, 0.7591], ["O", 0.3288, 0.8478, 0.7751], ["Zr", 0.4016, 0.0744, 0.9218], ["O", 0.3333, 0.1671, 0.961], ["O", 0.4833, 0.4858, 0.6669], ["O", 0.5017, 0.0072, 0.9617], ["O", 0.8294, 0.6594, 0.6647], ["Zr", 0.385, 0.538, 0.6995], ["Zr", 0.335, 0.7142, 0.8085], ["O", 0.9472, 0.3498, 0.7585], ["O", 0.6666, 0.8348, 0.9622], ["O", 0.9891, 0.9728, 0.6683], ["Zr", 0.5961, 0.1696, 0.7016], ["O", 0.8701, 0.1349, 0.904], ["Zr", 0.5341, 0.0588, 0.7774], ["Ge", 0.8038, 0.3155, 0.8274], ["O", 0.5815, 0.675, 0.7187], ["O", 0.8316, 0.608, 0.7189], ["Zr", 0.4767, 0.3415, 0.7619], ["O", 0.846, 0.0039, 0.8514], ["Zr", 0.1951, 0.4132, 0.7679], ["O", 0.969, 0.1643, 0.721], ["O", 0.5765, 0.8306, 0.9056], ["O", 0.7689, 0.1583, 0.8041], ["Zr", 0.6878, 0.0288, 0.9301], ["Zr", 0.3817, 0.6999, 0.8859], ["Zr", 0.9929, 0.3528, 0.895], ["O", 0.0347, 0.6943, 0.9138], ["Zr", 0.9908, 0.844, 0.9361], ["O", 0.6321, 0.2805, 0.7769], ["Ge", 0.8244, 0.5075, 0.6863], ["O", 0.4218, 0.6302, 0.7779], ["O", 0.1622, 0.8258, 0.9634], ["O", 0.8162, 0.3661, 0.7126], ["O", 0.0033, 0.994, 0.965], ["O", 0.3103, 0.6692, 0.9626], ["O", 0.1357, 0.978, 0.9052], ["O", 0.1625, 0.3548, 0.669], ["O", 0.5087, 0.0256, 0.6669], ["O", 0.7533, 0.7828, 0.8073], ["Ge", 0.1688, 0.6695, 0.9384], ["O", 0.6757, 0.3525, 0.9628], ["O", 0.3472, 0.9911, 0.7194], ["O", 0.6391, 0.9188, 0.7797], ["O", 0.177, 0.546, 0.9093], ["O", 0.5016, 0.5143, 0.9608], ["O", 0.3607, 0.0118, 0.8729], ["O", 0.1691, 0.8323, 0.6662], ["O", 0.3068, 0.8206, 0.9129], ["O", 0.5294, 0.2873, 0.7217], ["O", 0.668, 0.5451, 0.771], ["O", 0.6606, 0.0946, 0.738], ["Zr", 0.0025, 0.3383, 0.7006], ["Zr", 0.1889, 0.136, 0.8056], ["O", 0.5, 0.9806, 0.8222], ["O", 0.9917, 0.7641, 0.8473], ["O", 0.4937, 0.7413, 0.8433], ["Zr", 0.998, 0.0547, 0.8832], ["Ge", 0.4602, 0.1361, 0.8411], ["Ge", 0.2245, 0.9808, 0.6909], ["O", 0.8334, 0.657, 0.9632], ["O", 0.9805, 0.5069, 0.6676], ["O", 0.6506, 0.2496, 0.8511], ["O", 0.4144, 0.2553, 0.9069], ["Zr", 0.3197, 0.3487, 0.9265], ["O", 0.8434, 0.857, 0.9106], ["O", 0.0099, 0.5302, 0.9626], ["O", 0.3461, 0.6618, 0.6688], ["Zr", 0.8364, 0.8237, 0.6995], ["O", 0.8349, 0.1928, 0.6685], ["O", 0.8186, 0.8947, 0.7421], ["O", 0.0763, 0.9125, 0.7176], ["O", 0.3301, 0.3445, 0.7949], ["O", 0.0529, 0.188, 0.7828]]}, "structure_after_r2scan": {"lattice_angstrom": [[9.228, 5.328, 0.0], [-9.228, 5.328, 0.0], [0.0, 0.0, 43.516]], "sites_fractional": [["Si", 0.9986, 0.4996, 0.6294], ["Si", 0.1662, 0.8304, 0.6287], ["Si", 0.0005, 0.9998, 0.6289], ["Si", 0.1646, 0.3333, 0.6307], ["Si", 0.3348, 0.664, 0.6314], ["Si", 0.3284, 0.1589, 0.6311], ["Si", 0.4957, 0.495, 0.6299], ["Si", 0.6722, 0.8348, 0.6316], ["Si", 0.499, 0.9998, 0.6294], ["Si", 0.6655, 0.3341, 0.6278], ["Si", 0.8331, 0.6668, 0.6284], ["Si", 0.83, 0.1675, 0.6302], ["C", 0.1671, 0.6641, 0.616], ["C", 0.3318, 0.9974, 0.6148], ["C", 0.1672, 0.1675, 0.6161], ["C", 0.3313, 0.4978, 0.6152], ["C", 0.5021, 0.8329, 0.6171], ["C", 0.4957, 0.328, 0.6159], ["C", 0.6646, 0.6648, 0.616], ["C", 0.8339, 0.0019, 0.6156], ["C", 0.6651, 0.1668, 0.6148], ["C", 0.8332, 0.5003, 0.6145], ["C", 0.9998, 0.8325, 0.6146], ["C", 0.9984, 0.333, 0.6158], ["Si", 0.167, 0.6659, 0.5722], ["Si", 0.3331, 0.9998, 0.5718], ["Si", 0.1673, 0.1673, 0.5724], ["Si", 0.3327, 0.4995, 0.5722], ["Si", 0.5006, 0.8329, 0.5728], ["Si", 0.4983, 0.3317, 0.5722], ["Si", 0.666, 0.6666, 0.5723], ["Si", 0.8332, 0.0005, 0.5723], ["Si", 0.6664, 0.1665, 0.5717], ["Si", 0.8336, 0.5002, 0.5715], ["Si", 0.9999, 0.8331, 0.5717], ["Si", 0.9999, 0.3332, 0.5722], ["C", 0.1667, 0.5, 0.5576], ["C", 0.3333, 0.8333, 0.5576], ["C", 0.1667, 1.0, 0.5576], ["C", 0.3333, 0.3333, 0.5576], ["C", 0.5, 0.6667, 0.5576], ["C", 0.5, 0.1667, 0.5576], ["C", 0.6667, 0.5, 0.5576], ["C", 0.8333, 0.8333, 0.5576], ["C", 0.6667, 1.0, 0.5576], ["C", 0.8333, 0.3333, 0.5576], ["C", 0.0, 0.6667, 0.5576], ["C", 0.0, 0.1667, 0.5576], ["Si", 0.1667, 0.5, 0.514], ["Si", 0.3333, 0.8333, 0.514], ["Si", 0.1667, 1.0, 0.514], ["Si", 0.3333, 0.3333, 0.514], ["Si", 0.5, 0.6667, 0.514], ["Si", 0.5, 0.1667, 0.514], ["Si", 0.6667, 0.5, 0.514], ["Si", 0.8333, 0.8333, 0.514], ["Si", 0.6667, 1.0, 0.514], ["Si", 0.8333, 0.3333, 0.514], ["Si", 0.0, 0.6667, 0.514], ["Si", 0.0, 0.1667, 0.514], ["C", 0.1667, 0.6667, 0.4995], ["C", 0.3333, 0.0, 0.4995], ["C", 0.1667, 0.1667, 0.4995], ["C", 0.3333, 0.5, 0.4995], ["C", 0.5, 0.8333, 0.4995], ["C", 0.5, 0.3333, 0.4995], ["C", 0.6667, 0.6667, 0.4995], ["C", 0.8333, 0.0, 0.4995], ["C", 0.6667, 0.1667, 0.4995], ["C", 0.8333, 0.5, 0.4995], ["C", 0.0, 0.8333, 0.4995], ["C", 0.0, 0.3333, 0.4995], ["Si", 0.1667, 0.6667, 0.4562], ["Si", 0.3333, 0.0, 0.4562], ["Si", 0.1667, 0.1667, 0.4562], ["Si", 0.3333, 0.5, 0.4562], ["Si", 0.5, 0.8333, 0.4562], ["Si", 0.5, 0.3333, 0.4562], ["Si", 0.6667, 0.6667, 0.4562], ["Si", 0.8333, 0.0, 0.4562], ["Si", 0.6667, 0.1667, 0.4562], ["Si", 0.8333, 0.5, 0.4562], ["Si", 0.0, 0.8333, 0.4562], ["Si", 0.0, 0.3333, 0.4562], ["C", 1.0, 0.5, 0.4418], ["C", 0.1667, 0.8333, 0.4418], ["C", 0.0, 0.0, 0.4418], ["C", 0.1667, 0.3333, 0.4418], ["C", 0.3333, 0.6667, 0.4418], ["C", 0.3333, 0.1667, 0.4418], ["C", 0.5, 0.5, 0.4418], ["C", 0.6667, 0.8333, 0.4418], ["C", 0.5, 1.0, 0.4418], ["C", 0.6667, 0.3333, 0.4418], ["C", 0.8333, 0.6667, 0.4418], ["C", 0.8333, 0.1667, 0.4418], ["Si", 1.0, 0.5, 0.3983], ["Si", 0.1667, 0.8333, 0.3983], ["Si", 0.0, 0.0, 0.3983], ["Si", 0.1667, 0.3333, 0.3983], ["Si", 0.3333, 0.6667, 0.3983], ["Si", 0.3333, 0.1667, 0.3983], ["Si", 0.5, 0.5, 0.3983], ["Si", 0.6667, 0.8333, 0.3983], ["Si", 0.5, 1.0, 0.3983], ["Si", 0.6667, 0.3333, 0.3983], ["Si", 0.8333, 0.6667, 0.3983], ["Si", 0.8333, 0.1667, 0.3983], ["C", 0.1667, 0.6667, 0.3838], ["C", 0.3333, 0.0, 0.3838], ["C", 0.1667, 0.1667, 0.3838], ["C", 0.3333, 0.5, 0.3838], ["C", 0.5, 0.8333, 0.3838], ["C", 0.5, 0.3333, 0.3838], ["C", 0.6667, 0.6667, 0.3838], ["C", 0.8333, 0.0, 0.3838], ["C", 0.6667, 0.1667, 0.3838], ["C", 0.8333, 0.5, 0.3838], ["C", 0.0, 0.8333, 0.3838], ["C", 0.0, 0.3333, 0.3838], ["H", 0.1667, 0.6667, 0.3592], ["H", 0.3333, 0.0, 0.3592], ["H", 0.1667, 0.1667, 0.3592], ["H", 0.3333, 0.5, 0.3592], ["H", 0.5, 0.8333, 0.3592], ["H", 0.5, 0.3333, 0.3592], ["H", 0.6667, 0.6667, 0.3592], ["H", 0.8333, 0.0, 0.3592], ["H", 0.6667, 0.1667, 0.3592], ["H", 0.8333, 0.5, 0.3592], ["H", 0.0, 0.8333, 0.3592], ["H", 0.0, 0.3333, 0.3592], ["Si", 0.9989, 0.5036, 0.0001], ["Si", 0.1676, 0.8341, 0.0009], ["Si", 0.0002, 0.0032, 0.0012], ["Si", 0.1675, 0.3337, 0.9988], ["Si", 0.328, 0.6673, 0.9989], ["Si", 0.3304, 0.167, 0.9992], ["Si", 0.4975, 0.5015, 0.999], ["Si", 0.6666, 0.8353, 0.9992], ["Si", 0.5, 0.0045, 0.9978], ["Si", 0.6676, 0.3374, 0.9999], ["Si", 0.831, 0.6655, 0.0018], ["Si", 0.8289, 0.1645, 0.9993], ["C", 0.165, 0.6676, 0.015], ["C", 0.3336, 0.0017, 0.0135], ["C", 0.1667, 0.1684, 0.0148], ["C", 0.3324, 0.5028, 0.0136], ["C", 0.4985, 0.8354, 0.0124], ["C", 0.4983, 0.3346, 0.0133], ["C", 0.6648, 0.6677, 0.0139], ["C", 0.8319, 0.0003, 0.0145], ["C", 0.6645, 0.1687, 0.0138], ["C", 0.8329, 0.501, 0.0152], ["C", 0.9996, 0.8335, 0.0146], ["C", 0.9987, 0.3343, 0.0124], ["Si", 0.1664, 0.6665, 0.0581], ["Si", 0.3339, 0.0005, 0.0575], ["Si", 0.167, 0.1673, 0.0578], ["Si", 0.3332, 0.5005, 0.0573], ["Si", 0.4998, 0.834, 0.057], ["Si", 0.4993, 0.3334, 0.0573], ["Si", 0.6659, 0.6668, 0.0577], ["Si", 0.8328, 1.0, 0.0578], ["Si", 0.6658, 0.1666, 0.0574], ["Si", 0.8333, 0.4998, 0.0582], ["Si", 0.0001, 0.8332, 0.0581], ["Si", 0.9998, 0.3334, 0.057], ["C", 0.1667, 0.5, 0.0722], ["C", 0.3333, 0.8333, 0.0722], ["C", 0.1667, 1.0, 0.0722], ["C", 0.3333, 0.3333, 0.0722], ["C", 0.5, 0.6667, 0.0722], ["C", 0.5, 0.1667, 0.0722], ["C", 0.6667, 0.5, 0.0722], ["C", 0.8333, 0.8333, 0.0722], ["C", 0.6667, 1.0, 0.0722], ["C", 0.8333, 0.3333, 0.0722], ["C", 0.0, 0.6667, 0.0722], ["C", 0.0, 0.1667, 0.0722], ["Si", 0.1667, 0.5, 0.1157], ["Si", 0.3333, 0.8333, 0.1157], ["Si", 0.1667, 1.0, 0.1157], ["Si", 0.3333, 0.3333, 0.1157], ["Si", 0.5, 0.6667, 0.1157], ["Si", 0.5, 0.1667, 0.1157], ["Si", 0.6667, 0.5, 0.1157], ["Si", 0.8333, 0.8333, 0.1157], ["Si", 0.6667, 1.0, 0.1157], ["Si", 0.8333, 0.3333, 0.1157], ["Si", 0.0, 0.6667, 0.1157], ["Si", 0.0, 0.1667, 0.1157], ["C", 0.1667, 0.6667, 0.1302], ["C", 0.3333, 0.0, 0.1302], ["C", 0.1667, 0.1667, 0.1302], ["C", 0.3333, 0.5, 0.1302], ["C", 0.5, 0.8333, 0.1302], ["C", 0.5, 0.3333, 0.1302], ["C", 0.6667, 0.6667, 0.1302], ["C", 0.8333, 0.0, 0.1302], ["C", 0.6667, 0.1667, 0.1302], ["C", 0.8333, 0.5, 0.1302], ["C", 0.0, 0.8333, 0.1302], ["C", 0.0, 0.3333, 0.1302], ["Si", 0.1667, 0.6667, 0.1736], ["Si", 0.3333, 0.0, 0.1736], ["Si", 0.1667, 0.1667, 0.1736], ["Si", 0.3333, 0.5, 0.1736], ["Si", 0.5, 0.8333, 0.1736], ["Si", 0.5, 0.3333, 0.1736], ["Si", 0.6667, 0.6667, 0.1736], ["Si", 0.8333, 0.0, 0.1736], ["Si", 0.6667, 0.1667, 0.1736], ["Si", 0.8333, 0.5, 0.1736], ["Si", 0.0, 0.8333, 0.1736], ["Si", 0.0, 0.3333, 0.1736], ["C", 1.0, 0.5, 0.1879], ["C", 0.1667, 0.8333, 0.1879], ["C", 0.0, 0.0, 0.1879], ["C", 0.1667, 0.3333, 0.1879], ["C", 0.3333, 0.6667, 0.1879], ["C", 0.3333, 0.1667, 0.1879], ["C", 0.5, 0.5, 0.1879], ["C", 0.6667, 0.8333, 0.1879], ["C", 0.5, 1.0, 0.1879], ["C", 0.6667, 0.3333, 0.1879], ["C", 0.8333, 0.6667, 0.1879], ["C", 0.8333, 0.1667, 0.1879], ["Si", 1.0, 0.5, 0.2314], ["Si", 0.1667, 0.8333, 0.2314], ["Si", 0.0, 0.0, 0.2314], ["Si", 0.1667, 0.3333, 0.2314], ["Si", 0.3333, 0.6667, 0.2314], ["Si", 0.3333, 0.1667, 0.2314], ["Si", 0.5, 0.5, 0.2314], ["Si", 0.6667, 0.8333, 0.2314], ["Si", 0.5, 1.0, 0.2314], ["Si", 0.6667, 0.3333, 0.2314], ["Si", 0.8333, 0.6667, 0.2314], ["Si", 0.8333, 0.1667, 0.2314], ["C", 0.1667, 0.6667, 0.2459], ["C", 0.3333, 0.0, 0.2459], ["C", 0.1667, 0.1667, 0.2459], ["C", 0.3333, 0.5, 0.2459], ["C", 0.5, 0.8333, 0.2459], ["C", 0.5, 0.3333, 0.2459], ["C", 0.6667, 0.6667, 0.2459], ["C", 0.8333, 0.0, 0.2459], ["C", 0.6667, 0.1667, 0.2459], ["C", 0.8333, 0.5, 0.2459], ["C", 0.0, 0.8333, 0.2459], ["C", 0.0, 0.3333, 0.2459], ["H", 0.1667, 0.6667, 0.2705], ["H", 0.3333, 0.0, 0.2705], ["H", 0.1667, 0.1667, 0.2705], ["H", 0.3333, 0.5, 0.2705], ["H", 0.5, 0.8333, 0.2705], ["H", 0.5, 0.3333, 0.2705], ["H", 0.6667, 0.6667, 0.2705], ["H", 0.8333, 0.0, 0.2705], ["H", 0.6667, 0.1667, 0.2705], ["H", 0.8333, 0.5, 0.2705], ["H", 0.0, 0.8333, 0.2705], ["H", 0.0, 0.3333, 0.2705], ["O", 0.9398, 0.328, 0.8518], ["O", 0.8386, 0.3731, 0.9126], ["Zr", 0.1488, 0.8089, 0.8718], ["Zr", 0.6627, 0.8728, 0.8262], ["O", 0.3563, 0.378, 0.7364], ["Zr", 0.1627, 0.8543, 0.756], ["O", 0.1816, 0.331, 0.9619], ["O", 0.1305, 0.2502, 0.8994], ["O", 0.9952, 0.6483, 0.7671], ["O", 0.0563, 0.8865, 0.7915], ["O", 0.3343, 0.0759, 0.7766], ["O", 0.8504, 0.4563, 0.8059], ["O", 0.1023, 0.0683, 0.847], ["O", 0.6765, 0.3495, 0.6661], ["Zr", 0.6151, 0.6874, 0.7614], ["O", 0.806, 0.1421, 0.9626], ["O", 0.7054, 0.8443, 0.6688], ["O", 0.3141, 0.1344, 0.6695], ["O", 0.1768, 0.4595, 0.7237], ["O", 0.1486, 0.4843, 0.8], ["Zr", 0.8892, 0.6809, 0.8057], ["Ge", 0.8029, 0.4831, 0.9357], ["O", 0.4272, 0.5323, 0.9047], ["Zr", 0.8225, 0.4325, 0.7557], ["Zr", 0.6264, 0.665, 0.9273], ["O", 0.7054, 0.5413, 0.9131], ["O", 0.5429, 0.0623, 0.8959], ["O", 0.2292, 0.6907, 0.8534], ["Zr", 0.8435, 0.0766, 0.7595], ["O", 0.3162, 0.8179, 0.7778], ["Zr", 0.3651, 0.0502, 0.9247], ["O", 0.3269, 0.1624, 0.9613], ["O", 0.4809, 0.479, 0.6669], ["O", 0.5015, 0.014, 0.9589], ["O", 0.838, 0.6611, 0.6666], ["Zr", 0.3708, 0.5218, 0.6979], ["Zr", 0.3113, 0.6707, 0.8085], ["O", 0.9443, 0.305, 0.7534], ["O", 0.6655, 0.8331, 0.9609], ["O", 0.0069, 0.9926, 0.6661], ["Zr", 0.6145, 0.1581, 0.699], ["O", 0.851, 0.1192, 0.9035], ["Zr", 0.5186, 0.026, 0.7739], ["Ge", 0.8043, 0.2907, 0.8243], ["O", 0.5461, 0.6701, 0.7198], ["O", 0.826, 0.5717, 0.7213], ["Zr", 0.4701, 0.3102, 0.7617], ["O", 0.8146, 0.9729, 0.8545], ["Zr", 0.1951, 0.3818, 0.7672], ["O", 0.9272, 0.1006, 0.7149], ["O", 0.5679, 0.8125, 0.9061], ["O", 0.7772, 0.1372, 0.8026], ["Zr", 0.6733, 0.0124, 0.9294], ["Zr", 0.3736, 0.6798, 0.8865], ["Zr", 0.9862, 0.3389, 0.8952], ["O", 0.0196, 0.6769, 0.9143], ["Zr", 0.9887, 0.8388, 0.9375], ["O", 0.6263, 0.2472, 0.7763], ["Ge", 0.8286, 0.5028, 0.6855], ["O", 0.4095, 0.5981, 0.7798], ["O", 0.169, 0.8301, 0.9621], ["O", 0.8182, 0.3439, 0.7112], ["O", 0.0039, 0.9952, 0.964], ["O", 0.3048, 0.6675, 0.9615], ["O", 0.1424, 0.9658, 0.9059], ["O", 0.155, 0.339, 0.6687], ["O", 0.5007, 0.0154, 0.6666], ["O", 0.7403, 0.7463, 0.8073], ["Ge", 0.1621, 0.6637, 0.9376], ["O", 0.681, 0.354, 0.9625], ["O", 0.3336, 0.9524, 0.7215], ["O", 0.624, 0.8896, 0.7797], ["O", 0.1688, 0.5341, 0.9098], ["O", 0.4974, 0.5066, 0.9609], ["O", 0.3186, 0.0041, 0.8572], ["O", 0.1688, 0.8265, 0.6662], ["O", 0.2959, 0.8131, 0.91], ["O", 0.5299, 0.2531, 0.7223], ["O", 0.6593, 0.5138, 0.7697], ["O", 0.6513, 0.064, 0.7368], ["Zr", 0.9911, 0.3064, 0.7007], ["Zr", 0.1782, 0.1035, 0.8053], ["O", 0.5133, 0.9652, 0.8255], ["O", 0.9726, 0.7271, 0.8468], ["O", 0.4735, 0.7033, 0.844], ["Zr", 0.9808, 0.0376, 0.8834], ["Ge", 0.5094, 0.0757, 0.8558], ["Ge", 0.2321, 0.9723, 0.6915], ["O", 0.8284, 0.6593, 0.9631], ["O", 0.9815, 0.4953, 0.6681], ["O", 0.6417, 0.2497, 0.8444], ["O", 0.4014, 0.2302, 0.9064], ["Zr", 0.312, 0.3338, 0.9274], ["O", 0.844, 0.8455, 0.91], ["O", 0.998, 0.5276, 0.9619], ["O", 0.3383, 0.6503, 0.6684], ["Zr", 0.8639, 0.8846, 0.6988], ["O", 0.8215, 0.1802, 0.6677], ["O", 0.8104, 0.8666, 0.7454], ["O", 0.0792, 0.9131, 0.7175], ["O", 0.3221, 0.311, 0.795], ["O", 0.0532, 0.1526, 0.7786]]}, "definitions": "The barrier for holes is the channel's valence edge less the insulator's, and that for electrons is the insulator's conduction edge less the channel's. By our own rule, the glass's valence edge passes over one filled level for every 20 anions, which in oxides usually puts it 0.2 to 0.7 eV under the highest, and with nitrogen can put it further. Its conduction edge passes over up to as many empty levels that are spread over fewer than ten atoms.", "run_times": ["r²SCAN and HSE06 on the channel's crystal (8 atoms): 8 s on 16 vCPUs (Intel Xeon).", "melt, quench and vibrations of the glass with PET-MAD, 6 runs (105 atoms): 1,757 to 3,074 s each on 4 vCPUs (AMD EPYC).", "r²SCAN relaxation of the glass in the DFT code, 6 runs (105 atoms): 167 to 438 s each on 16 vCPUs (AMD EPYC, Intel Xeon).", "levels of the glass in the DFT code, once with HSE06 and twice with dielectric-dependent PBE0, 6 runs (105 atoms): 314 to 462 s each on 16 vCPUs (AMD EPYC, Intel Xeon).", "melt and quench of the insulator on the channel with PET-MAD, 10 runs (270 atoms): 740 to 2,400 s each on 16 vCPUs (AMD EPYC, Intel Xeon).", "r²SCAN relaxation of the stack in the DFT code, 10 runs (366 atoms): 215 to 810 s each on 16 vCPUs (AMD EPYC, Intel Xeon)."]}